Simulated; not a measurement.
{"material": "amorphous Hf₉₀Y₁₀ oxide", "family": "amorphous high-κ oxides", "design": {"base": "Hf", "second": "Y", "second_percent": 10, "third": null, "third_percent": 0, "fourth": null, "fourth_percent": 0, "nitrogen": 0}, "nominal_atomic_percent": {"Hf": 30.51, "O": 66.1, "Y": 3.39}, "method": "The learned potential PET-MAD-S 1.6 cooled 6 melts of about 100 atoms (starting temperature 4300 to 4500 K) at 95 to 280 K/ps, with its pressure corrected to DFT's, to 45% of their starting temperature, and then to 300 K in a few ps. r²SCAN+rVV10 then relaxed each glass's atoms and volume at 0 K. Springs kept the hot anions from pairing. So fast a quench leaves more disorder than a real glass has, and the composition may really crystallise or unmix. VASP then calculated the cells in r²SCAN+rVV10 at one k-point, without spin. A cell counts as relaxed if no force is over 0.15 eV/Å. A learned potential proposes how the ions follow a strain or a field, and directions in which it slides are pinned. That can leave one cell's modulus a fifth too high. The moduli are Voigt's averages, an upper bound. Neighbours are counted within 1.32 times the cation's usual distance to its three nearest anions, and their means are over the cations. The mean bond length averages each kind of bond's median. The formation energy is from the elements' crystals and molecules, whose runs had their own cutoff and k-meshes, with no correction. The electrons' responses are plain r²SCAN's. The spectrum is of independent electrons on a finer mesh, with the empty bands raised by HSE06's shift. Tauc's line is fitted where α is 30,000 to 200,000 per cm, and no gap is given where it ends well below the cells' lowest transitions. The index is at 633 nm, from ε∞ in a finite field, with that spectrum's dispersion.", "check_against_measurements": {"summary": "Against measurements on dense films and bulk glasses of oxides and oxynitrides, this method's mean error, and its root-mean-square error in a change, were: density 1% low and 5% (45 cases); Young's modulus 18% low and 21% (29 cases); index 1% high and 3% (34 cases); dielectric constant κ 3% low and 37% (76 cases); Tauc gap 13% low and 23% (31 cases, and 1 with no value). Over amorphous materials of all sorts, they were 1% high and 2% for 50 bond lengths, and 1% high and 13% for 53 coordination numbers. No formation energy or thermal conductivity was compared.", "properties": {"density": {"bar": "met", "least_change_taken_as_resolved": "12%"}, "Young's modulus": {"bar": "missed, with an error in a change of 21% (23% among films), against a bar of 11% and 64% for predicting no change", "least_change_taken_as_resolved": "26%"}, "refractive index": {"bar": "missed, with an error in a change of 4.1% among films, against a bar of 3.5% and 19% for predicting no change", "least_change_taken_as_resolved": "7%"}, "dielectric constant κ": {"bar": "missed, with an error in a change of 37% (45% among films), against a bar of 15% and 90% for predicting no change", "least_change_taken_as_resolved": "57%"}, "Tauc gap": {"bar": "missed, with an error in a change of 23%, against a bar of 9% and 39% for predicting no change", "least_change_taken_as_resolved": "26%"}, "mean bond length": {"bar": "missed, with an error in a change of 2.7% among films, against a bar of 2% and 22% for predicting no change", "least_change_taken_as_resolved": "4%"}, "mean coordination number": {"bar": "missed, with an error in a change of 13% (15% among films), against a bar of 10% and 69% for predicting no change", "least_change_taken_as_resolved": "17%"}}}, "density_g_per_cm3": {"mean": 9.254, "standard_error": 0.158, "cells": 6}, "youngs_modulus_gpa": {"mean": 157.479, "standard_error": 9.005, "cells": 6}, "refractive_index": {"mean": 2.098, "standard_error": 0.022, "cells": 4}, "static_dielectric_constant": {"mean": 20.21, "standard_error": 1.671, "cells": 4}, "tauc_gap_ev": {"mean": 5.43, "standard_error": 0.067, "cells": 4}, "mean_coordination": {"mean": 6.581, "standard_error": 0.067, "cells": 6}, "mean_bond_length_angstrom": {"mean": 2.136, "standard_error": 0.005, "cells": 6}, "formation_energy_ev_per_atom": {"mean": -3.752, "standard_error": 0.004, "cells": 6}, "reuss_lower_bound_on_youngs_modulus_gpa": 132.402, "neighbours": {"Hf": {"O": {"number": 6.519, "median_distance_angstrom": 2.112}}, "O": {"Hf": {"number": 3.013, "median_distance_angstrom": 2.112}, "Y": {"number": 0.361, "median_distance_angstrom": 2.335}}, "Y": {"O": {"number": 7.15, "median_distance_angstrom": 2.335}}}, "spectrum": {"note": "Near and below the gap it includes the defect states that so fast a quench leaves.", "photon_energy_ev": [4.4, 4.9, 5.4, 5.9, 6.4, 6.9, 7.4, 7.9, 8.4], "epsilon_2": [0.0, 0.0, 0.022, 0.318, 1.147, 2.588, 3.986, 5.038, 5.448]}, "notes_on_the_results": {"remarks": ["1 of the 6 melts showed Bragg peaks at first, and ended amorphous only when cooled again, faster.", "HSE06's highest filled and lowest empty levels at Γ, which may be a defect's, lie 5.31, 5.35, 5.28, 5.68 eV apart in the cells. It puts the six levels on each side of the gap 1.10 eV further apart, on average, than r²SCAN does.", "Tauc's line is fitted to the cells' mean r²SCAN spectrum of independent electrons, raised by that much, where α is 30,000 to 200,000 cm⁻¹. α first reaches 10,000 cm⁻¹ at 5.65 eV and 100,000 cm⁻¹ at 6.30 eV.", "The cells' own indices are 2.082, 2.136, 2.129, 2.042, and those cells' mean density is 9.205 g/cm³."]}, "run_times": ["melt and quench on the learned potential PET-MAD-S 1.6, 3 runs (100 atoms): 3,846 to 5,684 s each on 4 vCPUs (Intel Xeon).", "r²SCAN+rVV10 relaxation in VASP, 6 runs (98 to 103 atoms): 281 to 1,684 s each on 16 vCPUs (AMD EPYC, Intel Xeon).", "r²SCAN response to a field in VASP, 4 runs (98 to 100 atoms): 1,065 to 2,289 s each on 16 vCPUs (AMD EPYC, Intel Xeon).", "r²SCAN+rVV10 force constants in VASP, 4 runs (98 to 100 atoms): 751 to 859 s each on 16 vCPUs (AMD EPYC).", "r²SCAN+rVV10 elastic constants in VASP, 6 runs (98 to 103 atoms): 814 to 1,845 s each on 16 vCPUs (AMD EPYC, Intel Xeon).", "HSE06 levels in VASP, 4 runs (98 to 100 atoms): 239 to 394 s each on 16 vCPUs (AMD EPYC, Intel Xeon).", "r²SCAN optical spectrum in VASP, 4 runs (98 to 100 atoms): 603 to 820 s each on 16 vCPUs (AMD EPYC, Intel Xeon).", "melt and quench on the learned potential PET-MAD-S 1.6 (with VASP's single points, to correct its pressure), 3 runs (98 to 103 atoms): 5,080 to 7,227 s each on 4 vCPUs (AMD EPYC)."]}